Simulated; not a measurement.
{"formula": "HfNi2Rh", "space_group": "P4/mmm", "property": "magnetic moments under pressure", "method": {"name": "r²SCAN, from cells of slightly less and more volume with the shape and atoms relaxed, at 0 K", "program": "dft", "known_error": "In our tests of r²SCAN on three strongly magnetic metals, the net moment's fall with pressure was within 12% of the measured one in two of them, but three times too small in YFe₂, and in 29 crystals whose d ln m/d ln V was 1 or more, another meta-GGA found no magnetic order in half, and typically differed by a factor of two in the rest."}, "notes": ["The values leave out spin–orbit coupling."], "caution": "The crystal's structure or ground state is in some doubt; see the notes after the results.", "structure": {"cell": {"a": 3.752, "c": 3.835}, "sites": [["Hf", "1a", 0, 0, 0], ["Ni", "2e", 0, 0.5, 0.5], ["Rh", "1c", 0.5, 0.5, 0]], "relaxed_in": "r²SCAN", "starting_structure": "a calculated one from the Alexandria database"}, "values": {"log_moment_slope_with_log_volume": 2.26, "hydrostatic_bulk_modulus_GPa": 206}, "ground_state": {"method": "r²SCAN", "program": "dft", "energy_above_hull_meV_per_atom": 0, "magnetic_order": "ferromagnetic"}, "notes_on_the_results": {"notes": ["With 2% less and more volume (steps of 0.02 in ln V), and the shape and atoms relaxed, in the same magnetic order, the pressure changes by +4.30 and −3.94 GPa, which is a bulk modulus of 206 GPa. Each 1% of volume changes a by 0.30% and c by 0.40%.", "The integral of the spin density's size, which is 0.31 μB per atom, changes by −4.99% when squeezed and by +4.03% when stretched, so d ln m/d ln V is 2.26. The net moment changes by −0.023 and +0.014 μB per formula unit.", "The remaining notes are on the crystal's structure and ground state.", "DFT often gives a metal weak moments that the real one lacks, so this one's may not be real."]}, "run_times": {"this_property": ["r²SCAN relaxation in a fixed cell, 5 runs (4 atoms, 3,920 k-points, spin-polarised, 1 step): 15 to 20 s each on 16 vCPUs (Intel Xeon), summing to 88 s."]}}